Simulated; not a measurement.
{"series": "BH3* + I* → BH2* + HI*, on the clean faces of conductors", "what_changes": "the face", "about": "These values are gathered from the members' own records, and the series may have further members that aren't given here. A pair of members is compared in the methods that have both. The methods disagree on it if two put it in opposite orders, each by more than any stated margin, and it's otherwise too close to tell if one is within that margin. Signs are counted likewise. A percentage is null where the mean size is within the margin. Agreement between methods doesn't show that they're right.", "quantities": [{"quantity": "the reaction's energy, in eV", "methods_and_checks": ["Plane-wave PAW DFT. rev-vdW-DF2 made the structures and vibrations, from starts that learned potentials proposed, and r²SCAN+rVV10, optB88-vdW and RPBE are single points on those structures. optB88-vdW is close kin to rev-vdW-DF2, so their agreement shows little, and RPBE has no dispersion, so it binds large fragments too weakly. A star marks what is adsorbed. Each fragment is alone in its cell on a clean face, where a film that grows is crowded and rough. Energies are electronic, with no zero-point energy unless they say so. Against 9 binding energies of H, O and small molecules on Ru, Rh and Ir, derived from measurements, the mean absolute error was 0.33 eV (29% of the mean size) in rev-vdW-DF2, 0.49 (43%) in r²SCAN+rVV10, 0.33 (29%) in optB88-vdW and 0.29 (25%) in RPBE. In rev-vdW-DF2, all of them were too strong. RPBE's error is mostly that of NH₃ and two alkanes, which it binds too weakly or not at all. In rev-vdW-DF2, 7 differences between them of over 0.2 eV (0.61 on average) were 25% off, and 100% had the right sign. So rev-vdW-DF2 missed our pass mark (0.2 eV and 25%, with differences under 50% off and 85% right in sign). Trends between faces are barely tested. No measured case had a halogen, a precursor or a large ligand, or was on Mo or a compound."], "members": [{"member": "Cu(111)", "rev-vdW-DF2": 2.05, "r²SCAN+rVV10": 2.38, "optB88-vdW": 2.02, "RPBE": 1.85}, {"member": "Mo(110)", "rev-vdW-DF2": 2.25, "r²SCAN+rVV10": 2.37, "optB88-vdW": 2.27, "RPBE": 2.17}, {"member": "Mo(111)", "rev-vdW-DF2": 2.19, "r²SCAN+rVV10": 2.36, "optB88-vdW": 2.25, "RPBE": 2.18}, {"member": "Mo(321)", "rev-vdW-DF2": 1.83, "r²SCAN+rVV10": 2.01, "optB88-vdW": 1.82, "RPBE": 1.75}], "agreement": {"margin": 0.05, "all methods but RPBE": {"on_each_member's_sign": {"agree": 4, "disagree": 0}, "on_each_pair's_order": {"agree": 3, "disagree": 0, "too_close_to_tell": 3}}, "all methods": {"on_each_member's_sign": {"agree": 4, "disagree": 0}, "on_each_pair's_order": {"agree": 3, "disagree": 0, "too_close_to_tell": 3}}, "r²SCAN+rVV10 against rev-vdW-DF2": {"on_each_member's_sign": {"agree": 4, "disagree": 0}, "on_each_pair's_order": {"agree": 3, "disagree": 0, "too_close_to_tell": 3}, "mean_difference": 0.2, "mean_absolute_difference_as_percent_of_the_mean_size": 9.6, "mean_absolute_difference_in_changes_between_members_as_percent_of_their_mean_size": 45.7}, "optB88-vdW against rev-vdW-DF2": {"on_each_member's_sign": {"agree": 4, "disagree": 0}, "on_each_pair's_order": {"agree": 5, "disagree": 0, "too_close_to_tell": 1}, "mean_difference": 0.01, "mean_absolute_difference_as_percent_of_the_mean_size": 1.4, "mean_absolute_difference_in_changes_between_members_as_percent_of_their_mean_size": 21.4}, "RPBE against rev-vdW-DF2": {"on_each_member's_sign": {"agree": 4, "disagree": 0}, "on_each_pair's_order": {"agree": 5, "disagree": 0, "too_close_to_tell": 1}, "mean_difference": -0.0925, "mean_absolute_difference_as_percent_of_the_mean_size": 4.4, "mean_absolute_difference_in_changes_between_members_as_percent_of_their_mean_size": 40.7}}}]}